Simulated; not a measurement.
{"formula": "Ba3Sr2In2", "space_group": "R-3m", "property": "plasma frequency and Fermi velocity", "method": {"name": "r²SCAN", "program": "The DFT code and BoltzTraP2 26.3.1", "known_error": "In our tests on 28 metals, its plasma frequencies missed the measured ones by 13% in the median and were mostly too high, most of all in the magnets Fe and FeSn, at 1.7 and 2.6 times the measured."}, "notes": ["BoltzTraP2 interpolated the bands from 213 irreducible k-points. The sums over the Fermi surface are at 300 K, without spin–orbit coupling. The plasma frequency is Drude's, unscreened. All electrons are taken to have one mean free path λ, which isn't calculated. Correlations that make electrons heavier are left out.", "These are the figures of the magnetic order that is given, and can change much with that order.", "The remaining notes are on the crystal's structure and ground state.", "r²SCAN can give a metal moments that are too large, or that the real one lacks, and can choose the wrong order."], "structure": {"cell": {"a": 5.956, "c": 29.505}, "sites": [["Ba", "3a", 0, 0, 0], ["Ba", "6c", 0, 0, 0.1365], ["Sr", "6c", 0, 0, 0.3913], ["In", "6c", 0, 0, 0.2615]], "relaxed_in": "r²SCAN", "starting_structure": "a calculated one from the Alexandria database"}, "values": {"plasma_frequency_eV": 1.75, "rms_fermi_velocity_1e5_m_per_s": 2.64, "resistivity_times_mean_free_path_1e-16_ohm_m2": 44.4, "lowest_plasma_frequency_eV": 1.61, "highest_plasma_frequency_eV": 2.0, "resistivity_times_mean_free_path_along_best_axis_1e-16_ohm_m2": 34.3, "resistivity_times_mean_free_path_along_worst_axis_1e-16_ohm_m2": 52.0, "spin_polarisation_of_current_percent": 55}, "ground_state": {"method": "r²SCAN", "program": "dft", "energy_above_hull_meV_per_atom": 28, "magnetic_order": "ferromagnetic"}, "notes_on_the_results": {"notes": ["The plasma frequency is 1.61 eV in the ab plane and 2.00 along c, with a root mean square of 1.75.", "The resistivity times λ is 52.0 × 10⁻¹⁶ Ω m² in the ab plane and 34.3 along c, with a harmonic mean of 44.4.", "The mean plasma frequency is 1.54 eV for the majority spin and 0.84 eV for the minority spin, which add in squares. In these sums the two spins have 0.56 and 0.17 states per eV and atom, with root-mean-square velocities of 2.65 and 2.59 × 10⁵ m/s. With one relaxation time, the current's spin polarisation is 55%, in favour of the majority spin."]}, "run_times": {"this_property": ["r²SCAN single point with band energies, 5 runs (7 atoms, 338 k-points, spin-polarised): from 22 s (bands at 35 k-points) to 43 s (bands at 320 k-points) on 16 vCPUs (AMD EPYC), summing to 3.0 min.", "BoltzTraP2, band interpolation and Boltzmann transport, 3 runs (7 atoms, 9 bands): from 3 s (213 irreducible k-points) to 5 s (98 irreducible k-points) on 4 vCPUs (Intel Xeon), summing to 13 s.", "Together these used 48 vCPU-minutes."]}}